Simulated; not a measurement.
{"material": "amorphous As₁₉Si₁₈Sb₅Se₅₈", "family": "infrared chalcogenide glasses", "design": {"base": "Se", "second": "Sb", "second_percent": 5, "third": "As", "third_percent": 19, "fourth": "Si", "fourth_percent": 18}, "nominal_atomic_percent": {"As": 19.0, "Sb": 5.0, "Se": 58.0, "Si": 18.0}, "method": "One cell of this glass, which learned potentials quenched from the melt and DFT then relaxed. One cell's values scatter about the glass's. The melts were cooled under a load, which was chosen to bring six trial glasses near their measured densities. So fast a quench leaves more disorder than a real glass has, and the composition may really crystallise or unmix. VASP then calculated the cells in r²SCAN+rVV10 at one k-point, without spin. A cell counts as relaxed if no force is over 0.15 eV/Å. A learned potential proposes how the ions follow a strain or a field, and directions in which it slides are pinned. That can leave one cell's modulus a fifth too high. The moduli are Voigt's averages, an upper bound. Neighbours are counted within 0.4 Å of the sum of their covalent radii but not across four-membered rings, and their means are over the atoms. The mean bond length averages each kind of bond's median. The formation energy is from the elements' crystals and molecules, whose runs had their own cutoff and k-meshes, with no correction. The electrons' responses are plain r²SCAN's. The spectrum is of independent electrons on a finer mesh, with the empty bands raised by HSE06's shift. Tauc's line is fitted where α is 100,000 to 400,000 per cm. The index is at 1550 nm, from that spectrum alone. The index leaves out the defects' absorption, below the Tauc gap or under 0.25 eV in r²SCAN. A nearly gapless cell's index can be a fifth from the others'.", "check_against_measurements": {"summary": "Against measurements on chalcogenide films and glasses, this method's mean error, and its root-mean-square error in a change, were: density 3% low and 4% (32 cases, and 1 with no value); Young's modulus 14% low and 20% (32 cases); index 7% high and 11% (18 cases); dielectric constant κ 4% high and 24% (8 cases, and 2 with no value); Tauc gap 22% low and 29% (27 cases). Over amorphous materials of all sorts, they were 1% high and 2% for 50 bond lengths, and 1% high and 13% for 53 coordination numbers. Between like materials the Tauc gap did no better than predicting no change. There were too few cases to judge dielectric constant κ. No formation energy or thermal conductivity was compared.", "properties": {"density": {"bar": "met", "least_change_taken_as_resolved": "10%"}, "Young's modulus": {"bar": "missed, with an error in a change of 20%, against a bar of 13% and 44% for predicting no change", "least_change_taken_as_resolved": "22%"}, "refractive index": {"bar": "missed, with an error in a change of 11%, against a bar of 3.5% and 22% for predicting no change", "least_change_taken_as_resolved": "13%"}, "mean bond length": {"bar": "missed, with an error in a change of 2.7% among films, against a bar of 2% and 22% for predicting no change", "least_change_taken_as_resolved": "4%"}, "mean coordination number": {"bar": "missed, with an error in a change of 13% (15% among films), against a bar of 10% and 69% for predicting no change", "least_change_taken_as_resolved": "17%"}}, "failed": {"Tauc gap, between like materials": "an error in a change of 29%, against a bar of 9% and 24% for predicting no change"}}, "atoms_in_the_cell": {"As": 19, "Sb": 5, "Se": 58, "Si": 18}, "density_g_per_cm3": 3.938, "youngs_modulus_gpa": 15.291, "mean_coordination": 2.6, "mean_bond_length_angstrom": 2.382, "formation_energy_ev_per_atom": -0.237, "bulk_modulus_gpa": 11.911, "shear_modulus_gpa": 5.945, "failures": [], "structure_from_the_learned_potential": {"cubic_cell_side_angstrom": 14.416, "positions_angstrom": {"As": [[6.59, 3.606, 5.541], [1.574, 6.326, 9.366], [7.849, 9.469, 10.033], [6.002, 10.398, 13.321], [10.872, 11.272, 5.759], [5.819, 14.406, 9.376], [3.7, 13.925, 0.63], [0.449, 0.666, 2.183], [10.083, 8.264, 7.526], [10.259, 5.69, 13.258], [5.099, 11.991, 11.605], [1.443, 0.154, 14.403], [6.339, 2.844, 3.201], [14.354, 12.95, 1.049], [2.79, 11.391, 11.014], [3.427, 11.525, 1.274], [3.831, 13.188, 8.544], [6.223, 1.096, 7.149], [4.079, 3.831, 5.361]], "Sb": [[0.993, 8.057, 13.066], [12.472, 3.12, 5.702], [0.052, 6.247, 3.931], [3.955, 0.075, 6.167], [12.449, 11.295, 8.931]], "Se": [[3.967, 7.314, 4.033], [10.064, 8.476, 9.922], [10.0, 3.109, 6.569], [8.224, 10.121, 12.312], [8.231, 11.678, 3.733], [5.216, 11.651, 7.258], [10.337, 2.185, 12.936], [11.91, 0.879, 4.455], [12.223, 4.969, 3.894], [2.933, 6.735, 11.601], [2.178, 7.634, 0.939], [10.198, 14.094, 1.394], [1.774, 10.493, 13.103], [12.921, 8.438, 1.792], [10.653, 4.225, 10.219], [1.173, 5.624, 6.277], [4.317, 13.981, 12.666], [1.971, 9.283, 6.208], [4.61, 6.642, 7.408], [7.304, 0.646, 3.373], [6.761, 8.854, 2.155], [0.469, 1.249, 8.793], [12.15, 9.482, 6.856], [11.704, 7.622, 12.735], [8.096, 6.127, 12.296], [0.56, 11.659, 8.283], [12.271, 11.538, 3.807], [3.916, 4.414, 14.377], [14.154, 4.914, 9.913], [13.699, 12.896, 11.198], [3.444, 9.507, 9.639], [4.614, 11.808, 3.382], [3.373, 2.444, 7.202], [8.402, 13.911, 11.788], [11.992, 13.225, 12.855], [7.113, 2.825, 10.829], [0.503, 4.77, 13.643], [9.681, 6.574, 1.011], [2.898, 3.106, 10.969], [7.386, 5.814, 4.758], [6.959, 1.738, 0.009], [6.862, 9.129, 5.926], [13.184, 2.072, 1.146], [1.555, 4.402, 2.86], [11.519, 6.36, 7.373], [7.884, 5.485, 8.498], [13.755, 2.095, 12.017], [6.787, 12.178, 0.336], [10.064, 8.395, 4.048], [10.221, 10.317, 0.755], [0.045, 8.167, 9.447], [8.19, 14.096, 6.75], [4.077, 2.162, 3.594], [1.348, 11.609, 2.445], [8.708, 11.43, 8.876], [11.216, 0.602, 9.625], [9.808, 3.123, 2.106], [11.864, 13.019, 7.059]], "Si": [[8.56, 1.261, 1.601], [11.103, 8.228, 0.395], [8.447, 4.675, 10.585], [13.357, 0.6, 10.356], [0.704, 2.888, 10.384], [11.366, 1.459, 2.323], [2.533, 4.664, 12.599], [10.033, 4.796, 8.087], [1.523, 9.602, 8.415], [2.847, 7.172, 6.023], [8.017, 9.43, 3.967], [7.012, 12.785, 8.14], [6.492, 11.135, 2.338], [8.16, 1.659, 12.512], [2.019, 5.357, 0.887], [5.756, 7.179, 5.469], [10.533, 0.229, 11.767], [11.319, 9.817, 2.687]]}}, "structure_relaxed_by_dft": {"cubic_cell_side_angstrom": 14.425, "positions_angstrom": {"As": [[6.619, 3.61, 5.808], [1.496, 7.06, 10.041], [7.709, 9.422, 9.933], [5.76, 10.303, 13.201], [10.675, 11.417, 5.718], [5.665, 14.41, 9.317], [3.566, 13.854, 0.54], [0.368, 0.608, 1.976], [10.025, 8.253, 7.538], [10.826, 5.744, 13.119], [4.836, 11.942, 11.503], [1.293, 14.397, 14.202], [6.494, 2.866, 3.437], [14.223, 12.831, 0.964], [2.459, 11.368, 11.032], [3.244, 11.441, 1.173], [3.664, 13.195, 8.464], [6.068, 1.064, 7.067], [4.087, 3.89, 5.441]], "Sb": [[1.198, 7.628, 12.756], [12.52, 3.125, 5.733], [0.203, 6.183, 3.895], [3.751, 0.087, 6.091], [12.506, 11.288, 8.897]], "Se": [[4.124, 7.234, 4.064], [9.983, 8.563, 9.935], [10.002, 3.119, 6.522], [7.986, 10.034, 12.24], [8.115, 11.668, 3.583], [5.059, 11.612, 7.197], [10.338, 2.179, 12.94], [12.004, 0.888, 4.444], [12.288, 4.981, 3.986], [3.561, 6.552, 12.059], [2.157, 7.388, 1.305], [10.241, 14.101, 1.431], [1.509, 10.234, 12.939], [13.155, 8.773, 1.834], [10.758, 4.179, 10.146], [1.183, 5.78, 6.335], [4.396, 13.974, 12.651], [2.086, 9.412, 6.002], [4.576, 6.809, 7.516], [7.363, 0.618, 3.466], [6.835, 8.709, 2.097], [0.503, 1.474, 8.84], [11.973, 9.617, 6.769], [12.033, 7.862, 12.635], [8.501, 5.962, 12.491], [0.427, 11.836, 7.879], [12.17, 11.715, 3.826], [4.022, 4.045, 0.313], [14.284, 5.131, 10.152], [13.771, 13.007, 11.162], [3.095, 9.546, 9.587], [4.517, 11.591, 3.247], [3.237, 2.44, 7.186], [8.407, 13.932, 11.741], [12.0, 13.207, 12.757], [7.117, 2.878, 10.925], [0.753, 4.636, 13.762], [10.366, 6.46, 0.951], [2.975, 2.959, 11.155], [7.521, 5.838, 5.059], [6.963, 1.603, 0.071], [6.925, 9.202, 5.892], [13.131, 2.121, 1.05], [1.484, 4.11, 3.012], [11.501, 6.399, 7.346], [7.914, 5.492, 8.613], [13.757, 2.203, 12.059], [6.62, 12.034, 0.202], [10.151, 8.478, 3.996], [10.269, 10.299, 0.671], [14.076, 8.398, 8.905], [8.053, 14.094, 6.76], [4.193, 2.225, 3.666], [1.32, 11.843, 2.537], [8.554, 11.426, 8.867], [11.277, 0.68, 9.605], [9.79, 3.113, 2.155], [11.495, 13.083, 7.213]], "Si": [[8.584, 1.224, 1.659], [11.462, 8.355, 0.342], [8.59, 4.622, 10.652], [13.428, 0.742, 10.374], [0.781, 3.106, 10.511], [11.398, 1.49, 2.33], [2.85, 4.513, 12.84], [10.036, 4.798, 8.058], [1.284, 9.74, 8.117], [2.885, 7.261, 6.01], [8.049, 9.408, 3.9], [6.846, 12.74, 8.109], [6.422, 10.97, 2.211], [8.163, 1.644, 12.566], [2.154, 5.188, 1.132], [5.825, 7.199, 5.598], [10.549, 0.244, 11.711], [11.368, 9.953, 2.643]]}}, "run_times": ["melt and quench on a learned NEP in LAMMPS, and an anneal on PET-MAD-S 1.6, 6 runs (100 atoms): 795 to 1,270 s each on 4 vCPUs (AMD EPYC, Intel Xeon).", "r²SCAN+rVV10 relaxation in VASP, 6 runs (100 atoms): 306 to 1,248 s each on 16 vCPUs (AMD EPYC, Intel Xeon).", "r²SCAN response to a field in VASP, 4 runs (100 atoms): 903 to 1,948 s each on 16 vCPUs (AMD EPYC, Intel Xeon).", "r²SCAN+rVV10 force constants in VASP, 4 runs (100 atoms): 436 to 678 s each on 16 vCPUs (AMD EPYC, Intel Xeon).", "r²SCAN+rVV10 elastic constants in VASP, 6 runs (100 atoms): 679 to 5,101 s each on 16 vCPUs (AMD EPYC, Intel Xeon).", "HSE06 levels in VASP, 4 runs (100 atoms): 177 to 421 s each on 16 vCPUs (AMD EPYC, Intel Xeon).", "r²SCAN optical spectrum in VASP, 4 runs (100 atoms): 433 to 628 s each on 16 vCPUs (AMD EPYC, Intel Xeon)."]}